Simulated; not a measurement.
{"formula": "RuIBr2", "space_group": "Amm2", "property": "Mössbauer parameters", "of": {"nucleus": "99Ru"}, "method": {"name": "r²SCAN+rVV10", "program": "dft", "known_error": "In our tests its isomer shifts missed 11 measured ones by 0.06 mm/s on average, of a range of 1.9."}, "notes": ["The parameters are for atoms at rest. Velocities are for the γ ray of 89.4 keV. The coupling is eQVzz, for the excited level's tabulated quadrupole moment Q of +231 mb (Stone, IAEA, INDC(NDS)-0833, 2021).", "The isomer shift is against Ru metal, from the density at the nucleus by a straight line that is fitted to the measured shifts of 11 sites. Four of those are complex ions, which we calculated in salts of our own choice. We haven't compared this nucleus's calculated couplings with measured ones.", "Spin–orbit coupling is left out, which can move the gradients at and beside I. In our tests it moved some heavy elements' by next to nothing, and Bi's in Bi₂Se₃ by over half."], "caution": "The crystal's structure or ground state is in some doubt; see the notes after the results.", "values": {"sites": {"Ru": {"isomer_shift_mm_per_s": -0.67, "quadrupole_coupling_mm_per_s": 1.1, "Vzz_1e21_V_per_m2": 14.2, "asymmetry": 0.13, "Vzz_axis": "along a (towards a neighbouring Ru)"}}}, "structure": {"cell": {"a": 5.93, "b": 11.784, "c": 6.662}, "sites": [["Ru", "4c", 0.2294, 0, 0], ["I", "4d", 0, 0.1637, 0.1722], ["Br", "2a", 0, 0, 0.6896], ["Br", "2b", 0.5, 0, 0.2942], ["Br", "4e", 0.5, 0.1449, 0.8461]], "relaxed_in": "r²SCAN+rVV10", "starting_structure": "a calculated one from the Open Quantum Materials Database"}, "ground_state": {"method": "r²SCAN+rVV10", "program": "dft", "energy_above_hull_meV_per_atom": 6, "magnetic_order": "none"}, "notes_on_the_results": {"notes": ["By Löwdin's projections, Ru's d orbitals hold 7.12 electrons, and dxy + dx²−y² − (dxz + dyz)/2 − dz² is +0.42, with z along the axis of Vzz. These counts move charge from anions to cations, so they compare only between sites with like neighbours, and to about 0.03 electron. A positive imbalance makes Vzz more positive, but uneven p orbitals, which aren't counted, often outweigh it.", "The remaining notes are on the crystal's structure and ground state.", "In our runs, under 1% of the halogen-rich crystals that began from a measured structure were metals without moments. So the real crystal may distort, split its valences or take moments, and have a gap, though HSE06 seldom opened one in such a metal's own structure.", "Spin–orbit coupling takes the ground state's density of states at the Fermi level from 0.34 to 0.00 per eV per atom."]}, "run_times": {"this_property": ["r²SCAN+rVV10 single point with electric field gradients, 2 runs (8 atoms): 22 s (900 k-points) and 62 s (1,760 k-points) on 16 vCPUs (Intel Xeon).", "r²SCAN+rVV10 single point (8 atoms, 360 k-points): 57 s on 4 vCPUs (Intel Xeon).", "Together these used 26 vCPU-minutes."]}}